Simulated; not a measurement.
{"formula": "Co2FeAl", "space_group": "Fm-3m", "property": "Bader charges", "method": {"name": "r²SCAN, with Bader's analysis of the density", "program": "our DFT code", "known_error": "In our tests on over 100 crystals, our DFT code's and VASP's mean charges of an element differed by 0.01 e in the median, and by about 0.3 e at most, in perchlorates, where our DFT code's match a calculation with all the electrons."}, "notes": ["A Bader charge is not an oxidation state: in a salt it's usually smaller, and in an alloy it also counts how the atoms share the space.", "Our own script averages the atoms' charges, and gives any maximum of the density on a bond between two like atoms of a non-metal or metalloid to those atoms.", "Electrons between the atoms, as in an electride, count as an atom's unless the density has a maximum there.", "The remaining notes are on the crystal's structure and ground state.", "r²SCAN can give a metal moments that are too large, or that the real one lacks, and can choose the wrong order."], "structure": {"cell": {"a": 5.659}, "sites": [["Co", "8c", 0.25, 0.25, 0.25], ["Fe", "4a", 0, 0, 0], ["Al", "4b", 0.5, 0.5, 0.5]], "relaxed_in": "r²SCAN", "starting_structure": "a calculated one from the Materials Project"}, "values": {"mean_charges_e": {"Co": -1.09, "Fe": 0.24, "Al": 1.95}, "mean_basin_volumes_Å3": {"Co": 14.6, "Fe": 10.9, "Al": 5.3}}, "ground_state": {"method": "r²SCAN", "program": "our DFT code", "energy_above_hull_meV_per_atom": 0, "magnetic_order": "ferromagnetic"}, "run_times": {"this_property": ["Our DFT code, r²SCAN single point with Bader charges (4 atoms, 17×17×17 k-mesh, spin-polarised): 30 s on 4 vCPUs (AMD EPYC)."]}}